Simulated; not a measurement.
{"formula": "Sr2SnBi4", "space_group": "I4/mmm", "property": "electric field gradients and quadrupole couplings", "method": {"name": "r²SCAN+rVV10", "program": "dft", "known_error": "In our tests on 74 crystals, 83 quadrupole couplings of various elements lay typically 10% from the measured ones, and within 25% four times in five, though small ones can be far off."}, "notes": ["The gradients are for atoms at rest. Vzz is the tensor's principal value of largest size. A coupling is the size of eQVzz/h, for the isotope's tabulated quadrupole moment Q (Stone, IAEA, INDC(NDS)-0833, 2021, and for Bi arXiv:2503.19488). The gradients are calculated with harder PAW data than usual, which can change the gradients at elements other than Bi by about a tenth.", "Spin–orbit coupling is left out, which can move the gradients at and beside Sn and Bi. In our tests it moved some heavy elements' by next to nothing, and Bi's in Bi₂Se₃ by over half."], "caution": "Some of these results are doubtful; see the notes after them.", "structure": {"cell": {"a": 6.797, "c": 10.264}, "sites": [["Sr", "4c", 0, 0.5, 0], ["Sn", "2a", 0, 0, 0], ["Bi", "8f", 0.25, 0.25, 0.25]], "relaxed_in": "r²SCAN+rVV10", "starting_structure": "a calculated one from the Alexandria database"}, "values": {"sites": {"Sr": {"Vzz_1e21_V_per_m2": 2.79, "asymmetry": 0.15, "isotope": "87Sr", "quadrupole_coupling_size_MHz": 20.6, "highest_NQR_line_MHz": 3.42}, "Sn": {"Vzz_1e21_V_per_m2": 19.0, "asymmetry": 0.0}, "Bi": {"Vzz_1e21_V_per_m2": -65.3, "asymmetry": 0.83, "Vzz_axis": "at 82° to its shortest bond (to Bi)", "isotope": "209Bi", "quadrupole_coupling_size_MHz": 666, "highest_NQR_line_MHz": 105}}}, "ground_state": {"method": "r²SCAN+rVV10", "program": "dft", "energy_above_hull_meV_per_atom": 91, "magnetic_order": "none"}, "notes_on_the_results": {"notes": ["By Löwdin's projections, Bi's p orbital along the axis of Vzz holds 1.31 electrons, and the two across it 1.00 each on average. These counts move charge from anions to cations, so they compare only between sites with like neighbours, and to about 0.03 electron. In our tests such counts followed large changes of a gradient, but not always those of about 10%.", "At Sr and Sn, a coarser mesh of k-points may change the gradient by up to a quarter, or by 0.04 × 10²¹ V/m² where it is small.", "Where the asymmetry is near 1, Vzz's sign and axis say little.", "The remaining notes are on the crystal's structure and ground state.", "The crystal's relaxation began in space group Fmmm with 7 atoms in the primitive cell, and ended within 0.03 Å of the higher symmetry of space group I4/mmm."]}, "run_times": {"this_property": ["r²SCAN+rVV10 single point with electric field gradients, 2 runs (7 atoms, 800 eV cutoff): 35 s (800 k-points) and 46 s (12×12×12 k-mesh) on 16 vCPUs (AMD EPYC).", "r²SCAN+rVV10 single point (7 atoms, 7×7×7 k-mesh): 32 s on 4 vCPUs (AMD EPYC).", "Together these used 24 vCPU-minutes."]}}